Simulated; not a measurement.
{"formula": "Ca2Ir3O8", "space_group": "R-3m", "property": "surface energy and work function", "of": {"face": "(0 1 -1 2)", "termination": "half a plane of Ir, with O at 0.93 Å beneath it as cut"}, "method": {"name": "r²SCAN on a slab", "program": "dft", "known_error": "In our r²SCAN tests on four faces of Fe and Ni, work functions were 0.25 to 1.0 eV too low, and Fe's mean surface energy matched measurement; other magnets' are untested."}, "notes": ["The slab was started in the crystal's magnetic order, and no other was tried at the face.", "The surface stress is rough: in our test on one face of a metal, it went from 0.8 to 1.9 N/m with the mesh and the thickness.", "The cut leaves half of one plane on each side, and a face that ends in a whole plane can have very different values.", "The cut breaks 7.8 Ir–O (2.00 to 2.03 Å) and 5.2 Ca–O (2.31 Å) bonds per nm², for the two new faces together.", "The slab is bare and stoichiometric. A learned potential (PET-OMat) chose its cut and starting positions, from which r²SCAN relaxed it. A reconstruction may have been missed, and no other thickness was tried.", "The values leave out spin–orbit coupling.", "The remaining notes are on the crystal's structure and ground state.", "Without a U, r²SCAN can turn an insulating oxide or halide with moments into a metal.", "r²SCAN can give a metal moments that are too large, or that the real one lacks, and can choose the wrong order."], "caution": "The crystal's structure or ground state is in some doubt; see the notes after the results.", "values": {"surface_energy_J_per_m2": 1.31, "work_function_eV": 4.72, "tensile_surface_stress_averaged_over_directions_N_per_m": 0.2, "outer_atoms_move_out_from_slab_middle_A": {"Ir": -0.29}}, "structure": {"cell": {"a": 6.268, "c": 14.942}, "sites": [["Ca", "6c", 0, 0, 0.354], ["Ir", "9d", 0.5, 0, 0.5], ["O", "6c", 0, 0, 0.1054], ["O", "18h", 0.1488, 0.8512, 0.235]], "relaxed_in": "r²SCAN", "starting_structure": "a calculated one, made by putting other elements into a structure from the Materials Project or the Crystallography Open Database and relaxing it with the learned potential PET-OMat", "slab": {"atoms": 78, "thickness_A": 13.2, "surface_cell": {"a": 8.79, "b": 8.79, "gamma": 89.0}}}, "ground_state": {"method": "r²SCAN", "program": "dft", "energy_above_hull_meV_per_atom": 56, "magnetic_order": "ferromagnetic", "kind_of_order_is_decided_in_this_method": false}, "notes_on_the_results": {"notes": ["Another cut of this face gives 1.36 J/m², as the mean of its two sides.", "The remaining notes are on the crystal's structure and ground state.", "The magnetic order is undecided, since a rougher run with opposed spins, which are slight within the atomic spheres, ended near or below parallel spins and wasn't followed up.", "Spin–orbit coupling takes the ground state's density of states at the Fermi level from 0.23 to 0.43 per eV per atom."]}, "run_times": {"this_property": ["The learned potential PET-OMat, first guess at the structure, which DFT may not use (13 atoms): 14 s on 4 vCPUs (AMD EPYC).", "The learned potential PET-OMat, screening and relaxations of candidate slabs, 3 runs (at most 96 atoms): from 2.8 min (1 face) to 9.4 min (13 faces) on 16 vCPUs (AMD EPYC), summing to 15 min.", "r²SCAN relaxation in a fixed cell (39 atoms, 36 k-points, spin-polarised, cell with vacuum, 6 steps): 47 s on 16 vCPUs (Intel Xeon).", "r²SCAN single point (39 atoms, 81 k-points, spin-polarised, cell with vacuum): 4 s on one H100 GPU.", "r²SCAN single point (13 atoms, 1,134 k-points, spin-polarised): 42 s on 16 vCPUs (Intel Xeon).", "r²SCAN relaxation in a fixed cell, 3 runs (spin-polarised, cell with vacuum): from 45 s (26 atoms, 36 k-points, 6 steps) to 9.2 min (78 atoms, 25 k-points, 7 steps) on 16 vCPUs, summing to 15 min.", "r²SCAN single point, 3 runs (spin-polarised): from 2.7 min (13 atoms, 1,053 k-points) to 20 min (26 atoms, 81 k-points, cell with vacuum) on 4 vCPUs, summing to 26 min.", "r²SCAN single point, 3 runs (spin-polarised): from 3.6 min (26 atoms, 735 k-points) to 11 min (78 atoms, 49 k-points, cell with vacuum) on 16 vCPUs (Intel Xeon), summing to 19 min.", "Together these used 15 vCPU-hours and 4 s of an H100.", "These runs were for 4 cuts of its faces together."]}}